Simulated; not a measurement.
{"formula": "Y2RuSnC", "space_group": "P4/mmm", "property": "electric field gradients and quadrupole couplings", "method": {"name": "r²SCAN", "program": "dft", "known_error": "In our tests on 74 crystals, 83 quadrupole couplings of various elements lay typically 10% from the measured ones, and within 25% four times in five, though small ones can be far off."}, "notes": ["The gradients are for atoms at rest. Vzz is the tensor's principal value of largest size. A coupling is the size of eQVzz/h, for the isotope's tabulated quadrupole moment Q (Stone, IAEA, INDC(NDS)-0833, 2021).", "Spin–orbit coupling is left out, which can move the gradients at and beside Sn. In our tests it moved some heavy elements' by next to nothing, and Bi's in Bi₂Se₃ by over half."], "caution": "Some of these results are doubtful; see the notes after them.", "structure": {"cell": {"a": 4.987, "c": 3.975}, "sites": [["Y", "2e", 0, 0.5, 0.5], ["Ru", "1a", 0, 0, 0], ["Sn", "1c", 0.5, 0.5, 0], ["C", "1b", 0, 0, 0.5]], "relaxed_in": "r²SCAN", "starting_structure": "a calculated one from the Alexandria database"}, "values": {"sites": {"Y": {"Vzz_1e21_V_per_m2": -14.1, "asymmetry": 0.63}, "Ru": {"Vzz_1e21_V_per_m2": -19.6, "asymmetry": 0.0, "Vzz_axis": "along c (towards a neighbouring C)", "isotope": "101Ru", "quadrupole_coupling_size_MHz": 218, "highest_NQR_line_MHz": 65.4}, "Sn": {"Vzz_1e21_V_per_m2": -15.1, "asymmetry": 0.0}, "C": {"Vzz_1e21_V_per_m2": -2.87, "asymmetry": 0.0}}}, "ground_state": {"method": "r²SCAN", "program": "dft", "energy_above_hull_meV_per_atom": 63, "magnetic_order": "none"}, "notes_on_the_results": {"notes": ["By Löwdin's projections, Ru's d orbitals hold 7.19 electrons, and dxy + dx²−y² − (dxz + dyz)/2 − dz² is +0.64, with z along the axis of Vzz. These counts move charge from anions to cations, so they compare only between sites with like neighbours, and to about 0.03 electron. A positive imbalance makes Vzz more positive, but uneven p orbitals, which aren't counted, often outweigh it.", "At Y, Sn and C, a coarser mesh of k-points may change the gradient by up to a quarter, or by 0.04 × 10²¹ V/m² where it is small."]}, "run_times": {"this_property": ["r²SCAN single point with electric field gradients, 2 runs (5 atoms): 15 s (1,782 k-points) and 27 s (4,056 k-points) on 4 vCPUs (AMD EPYC).", "r²SCAN single point (5 atoms, 882 k-points): 12 s on 4 vCPUs (AMD EPYC).", "Together these used 3.6 vCPU-minutes."]}}